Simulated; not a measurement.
{"formula": "K4Nb6O17", "space_group": "Pna2_1", "property": "a calculation that gave no result", "of": "relaxed structure and ground state", "method": {"name": "AM05", "program": "VASP 6.6.1", "in_general": "The crystal is relaxed with density functional theory in VASP, a plane-wave PAW code, using AM05, a GGA functional, with spin. DFT starts from a learned potential's guess (PET-MAD or PET-OMat) where that lies near the starting structure, and from the starting structure too where the guess goes far. A few collinear magnetic orders are tried wherever a moment survives, and the relaxation keeps the starting symmetry unless such an order lowers it. All this is at 0 K, for perfectly ordered crystals, without zero-point energy, spin–orbit coupling, a Hubbard U or long-range dispersion forces. VASP gives the energies, forces and stresses, and our own optimiser moves the atoms and the cell, with the stress corrected for the finite cutoff."}, "notes": ["Its times may leave out other runs that it had begun."], "structure": {"relaxed_in": null, "starting_structure": "a measured one from the Crystallography Open Database", "before_relaxation": {"space_group": "Pna2_1", "cell": {"a": 33.21, "b": 6.46, "c": 7.83}, "sites": [["K", "4a", 0.0214, 0.2052, 0], ["K", "4a", 0.0819, 0.6661, 0.0043], ["K", "4a", 0.2177, 0.3547, 0.0033], ["K", "4a", 0.2209, 0.3489, 0.5058], ["Nb", "4a", 0.0499, 0.3198, 0.4928], ["Nb", "4a", 0.0954, 0.8631, 0.4925], ["Nb", "4a", 0.1252, 0.2442, 0.7553], ["Nb", "4a", 0.1272, 0.2325, 0.2395], ["Nb", "4a", 0.1741, 0.7941, 0.2464], ["Nb", "4a", 0.1741, 0.7983, 0.7542], ["O", "4a", 0.004, 0.6252, 0.9784], ["O", "4a", 0.0426, 0.017, 0.5188], ["O", "4a", 0.0683, 0.29, 0.24], ["O", "4a", 0.068, 0.3289, 0.7314], ["O", "4a", 0.0737, 0.6126, 0.4762], ["O", "4a", 0.1026, 0.9271, 0.2657], ["O", "4a", 0.1099, 0.9082, 0.7353], ["O", "4a", 0.1169, 0.2186, 0.9975], ["O", "4a", 0.1209, 0.1888, 0.4943], ["O", "4a", 0.1445, 0.5024, 0.7411], ["O", "4a", 0.1536, 0.4838, 0.2353], ["O", "4a", 0.1561, 0.777, 0.5152], ["O", "4a", 0.1676, 0.7673, 0.0042], ["O", "4a", 0.1783, 0.0952, 0.7489], ["O", "4a", 0.1902, 0.0843, 0.2451], ["O", "4a", 0.2219, 0.7217, 0.7111], ["O", "4a", 0.2279, 0.7214, 0.268]]}}, "notes_on_the_results": {"notes": ["It was stopped before it finished."]}, "run_times": {"this_calculation": ["The learned potential PET-MAD, first guess at the structure, which DFT may not use (108 atoms): 39 s on 4 vCPUs (AMD EPYC).", "VASP, AM05 single point (108 atoms, 9 k-points, spin-polarised, light settings): 7.2 h on 32 vCPUs (AMD EPYC).", "The learned potential PET-OMat, finite-difference Hessian to precondition DFT's relaxation (108 atoms): 45 s on 4 vCPUs (Intel Xeon).", "VASP, AM05 relaxation, unfinished (108 atoms, 9 k-points): 10 h on 32 vCPUs (AMD EPYC).", "VASP, AM05 single point, unfinished (108 atoms, 9 k-points, spin-polarised, light settings): 10 h on 32 vCPUs (AMD EPYC).", "Together these used 871 vCPU-hours."]}}